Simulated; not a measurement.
{"molecule": "Ti(C5Me5)(OMe)3", "what": "How trimethoxo(pentamethylcyclopentadienyl)titanium ionises, takes up an electron and breaks into ions, in the gas", "formula": "C13H24O3Ti", "ligands": {"C5Me5": "pentamethylcyclopentadienyl", "OMe": "methoxo"}, "about": "Each species is calculated as one molecule in vacuum, in its lowest form found. Molecules are chosen to fill series, and some have never been made.", "series": ["The ions of Ti(OMe)3X, in the gas", "The ions of Ti(C5Me5)(OMe)ₙ, in the gas", "Ions by the loss of X from Ti(OMe)3X, in the gas", "Ions by the loss of C5Me5 from Ti(C5Me5)(OMe)ₙ, in the gas", "Ions by the loss of OMe from Ti(OMe)3X, in the gas", "Ions by the loss of OMe from Ti(C5Me5)(OMe)ₙ, in the gas"], "method": {"program": "PySCF 2.15.1, with density fitting. Our own code converges most of its orbitals, by direct minimisation, moves the atoms, and does some of its sums in a faster order.", "structures": "Relaxed in ωB97X-D3(BJ) and def2-TZVP (def2-SVP on C and H past 12 atoms), with core potentials beyond Kr, and with diffuse s and p functions for an anion. Differences of its forces gave the harmonic vibrations. Hirshfeld's charges and spins rest on spherical, spin-restricted Hartree–Fock atoms in their ground configurations, with fractional fillings.", "search": "A neutral's shapes, conformers and spins were searched with the learned potential OrbMol-v2, and then with DFT. Each ion was relaxed in its likely spins, first in def2-SVP, from the neutral's structure, from forms that the potential proposed and, with up to 8 atoms, from stretched and bent ones. It's the lowest form that any start reached, even if its bonds changed. Other isomers weren't searched for, and may lie lower.", "energies": "Differences of single points on those structures, with all electrons and scalar relativity (X2C), in x2c-TZVPPall with diffuse s, p and d functions (on H, x2c-TZVPall with a diffuse s). Each electronic state is the lowest found in ωB97X-D3(BJ), and the other methods start from it. Open shells are unrestricted, and so is a singlet where that was found to lower it. The main method is ωB97M-V, whose VV10 term is added after convergence, and B2GP-PLYP is a double hybrid. Each species has the spin that is lowest in ωB97M-V, unless all three other functionals put another lower. PBE0, and r²SCAN more so, tend to spread a hole or an extra electron too widely, which makes such ions too stable. An anion counts only if it holds its electron, in ωB97M-V and at its own structure, since the energy of one that doesn't depends on the basis.", "shared_terms": "Every method's value includes the same spin–orbit shift, from two-component X2C with Boettger's screening, in a split-valence basis, with 30% exact and 70% non-collinear Slater exchange, whose spin part is scaled where a transition metal's spin would otherwise change. In tests that scaling itself lowered a state by up to 0.14 eV (2% of an ionisation energy), and which states had it isn't recorded. The shift can also miss much of a degenerate level's lowering, which matters most in small radicals of heavy metals. Adiabatic values and thresholds are for 0 K, with the same unscaled zero-point energies. Vertical ones have none. An affinity is positive where the anion lies below the neutral.", "neutrals_whose_search_was_refined_in_PBE0-D3(BJ)_in_dft": ["Ti(C5Me5)(OMe)3", "Ti(OMe)3", "C5Me5", "Ti(C5Me5)(OMe)2", "OCH3"]}, "checks_against_measurements": ["On 24 measured vertical ionisation energies of transition metals' compounds (d⁰ and d¹⁰ halides and oxides, metallocenes and two carbonyls), ωB97M-V is off by a mean of 0.22 eV (2.3%), which passes the limit of 5% that was set beforehand, as do its trends. It had no case like this one, so this counts as unchecked.", "On 23 measured adiabatic ionisation energies of transition metals' compounds (small oxides, carbonyls, Cp compounds and three monofluorides), ωB97M-V is off by a mean of 0.22 eV (2.9%), which passes the limit of 5% that was set beforehand, as do its trends. It had no case like this one, so this counts as unchecked.", "On 36 measured adiabatic electron affinities of transition metals' compounds (mostly oxides and carbonyls, with only two halides), ωB97M-V is off by a mean of 0.20 eV (9.8%), which passes the limit of 12% that was set beforehand, as do its trends. It had no case like this one, so this counts as unchecked.", "On 14 measured vertical detachment energies (two thirds of them of metal halides' closed-shell anions), ωB97M-V is off by a mean of 0.13 eV (2.7%), but that is too few to judge. It gave no value for 1 more. Its mean signed error is -2.0%, and its largest is 0.22 eV. Its differences between related molecules are 17% off, and 5 of the 5 that are clearly not zero have the right sign. The other methods' mean errors are PBE0-D3(BJ) 11.1% on 14, r²SCAN-D4 15.0% on 14, B2GP-PLYP-D3(BJ) 5.4% on 14, CCSD(T) 1.2% on 14.", "On 16 measured thresholds of dissociative ionisation (of halomethanes, three hydrides and three carbonyls), ωB97M-V is off by a mean of 0.25 eV (2.1%), which passes the limit of 3% that was set beforehand, as do its trends. It had no case like this one, so this counts as unchecked.", "Vertical affinities and the other thresholds have no check of their own."], "check_of_the_search": "120 of these molecules, of up to 25 atoms, were drawn at random and calculated again from other starts, with twice the search. Of 63 main-group ones, 59 kept their ionisation energies and adiabatic affinity within 0.05 eV (about 0.5% of an ionisation energy), and in 1 a value changed by over 0.2 eV or only one search found the ion. Of 57 with a transition metal, 54 kept their ionisation energies and adiabatic affinity within 0.05 eV (about 0.5% of an ionisation energy), and in none a value changed by over 0.2 eV or only one search found the ion.", "check_in_a_second_code": "Psi4 1.11 repeated ωB97M-V's single points for 56 small molecules drawn at random, from its own first guess and with no search for the electronic state. Of 99 adiabatic ionisation energies and affinities, 88 agree within 0.02 eV (about 0.2% of an ionisation energy, or 1% of an affinity), and 9 differ by over 0.1 eV. In 8 of those Psi4's total energies are the higher, as they would be if it stopped in a higher state. The median difference is 0.3 meV. ", "doubts": ["For 53 smaller compounds of Ti(IV), ωB97M-V's adiabatic affinities were a median 0.24 eV (14%) above CCSD(T)'s, its covalent bond energies 0.31 eV (8%) below, and its thresholds of attachment 0.37 eV (15%) below. The double hybrid's medians were within about 0.1 eV.", "Some of these results are doubtful; see the notes after them."], "ionisation": {"vertical_ionisation_energy": {"eV": {"ωB97M-V": 7.76, "PBE0-D3(BJ)": 7.58, "r²SCAN-D4": 7.37, "B2GP-PLYP-D3(BJ)": 7.73}, "agreement": "They agree on its sign, and span 0.39 eV (5% of ωB97M-V's).", "of_which_eV": {"spin–orbit": 0.0}}, "adiabatic_ionisation_energy": {"eV": {"ωB97M-V": 7.06, "PBE0-D3(BJ)": 6.91, "r²SCAN-D4": 6.78, "B2GP-PLYP-D3(BJ)": 7.05}, "agreement": "They agree on its sign, and span 0.28 eV (4% of ωB97M-V's).", "of_which_eV": {"zero-point": -0.08, "spin–orbit": 0.0}}, "the_ion's_relaxation_from_the_neutral's_structure_in_ωB97M-V_eV": -0.62, "the_orbital_that_is_emptied_in_ωB97M-V": {"percent_on": {"C 2p": 72, "Ti 3d": 10, "H 1s": 9, "O 2p": 8}, "rms_radius_Å": 2.1, "without_that_electron_it_is_a": "doublet"}}, "attachment": {"adiabatic_electron_affinity": {"eV": {"ωB97M-V": 0.57, "PBE0-D3(BJ)": 0.39, "r²SCAN-D4": 0.18, "B2GP-PLYP-D3(BJ)": 0.14}, "agreement": "They agree on its sign, and span 0.43 eV (75% of ωB97M-V's).", "of_which_eV": {"zero-point": 0.13, "spin–orbit": 0.0}}, "anion's_vertical_detachment_energy": {"eV": {"ωB97M-V": 1.11, "PBE0-D3(BJ)": 0.9, "r²SCAN-D4": 0.62, "B2GP-PLYP-D3(BJ)": 0.64}, "agreement": "They agree on its sign, and span 0.49 eV (44% of ωB97M-V's).", "of_which_eV": {"spin–orbit": 0.0}}, "the_extra_electron's_orbital_in_the_relaxed_anion_in_ωB97M-V": {"percent_on": {"Ti 3d": 80, "C 2p": 7, "O 2p": 5, "beyond the free atoms' filled and partly filled shells": 5}, "rms_radius_Å": 1.3, "without_that_electron_it_is_a": "singlet"}, "notes": ["At the neutral's structure, Ti(C5Me5)(OMe)3⁻ isn't bound in these calculations, so no vertical affinity is given."]}, "breaking": {"a_threshold_is": "The least energy that an electron has to bring, for two parts at rest in their lowest forms. An ion can appear later than that, since no barrier or rate of breaking is calculated, and attachment happens only at the molecule's resonances, which aren't calculated either. A negative threshold means that the step gives out energy. To break a bond into neutrals or an ion pair, an electron usually has to excite the molecule first, which can take several eV more than the energy given. Only the breaks that are listed were calculated, and another, such as one within a ligand or the loss of H2 or HX, may need less.", "breaks": [{"parts": [{"species": "Ti(OMe)3", "name": "trimethoxotitanium", "spins": {"Ti(OMe)3": "doublet", "Ti(OMe)3⁺": "singlet", "Ti(OMe)3⁻": "singlet"}, "in_ωB97M-V_eV": {"adiabatic ionisation energy": 6.77, "adiabatic electron affinity": 0.06}}, {"species": "C5Me5", "name": "pentamethylcyclopentadienyl radical", "spins": {"C5Me5": "doublet", "C5Me5⁺": "triplet", "C5Me5⁻": "singlet"}, "in_ωB97M-V_eV": {"adiabatic ionisation energy": 6.84, "adiabatic electron affinity": 1.26}}], "thresholds": [{"bond dissociation energy at 0 K": "Ti(C5Me5)(OMe)3 → Ti(OMe)3 + C5Me5", "eV": {"ωB97M-V": 2.85, "PBE0-D3(BJ)": 2.82, "r²SCAN-D4": 2.96, "B2GP-PLYP-D3(BJ)": 3.28}, "agreement": "They agree on its sign, and span 0.46 eV (16% of ωB97M-V's).", "of_which_eV": {"zero-point": -0.21, "spin–orbit": 0.0}}, {"dissociative ionisation": "e⁻ + Ti(C5Me5)(OMe)3 → Ti(OMe)3⁺ + C5Me5 + 2 e⁻", "eV": {"ωB97M-V": 9.62, "PBE0-D3(BJ)": 9.45, "r²SCAN-D4": 9.37, "B2GP-PLYP-D3(BJ)": 9.71}, "agreement": "They agree on its sign, and span 0.34 eV (4% of ωB97M-V's).", "of_which_eV": {"zero-point": -0.15, "spin–orbit": 0.0}, "dissociation_energy_of_Ti(C5Me5)(OMe)3⁺_into_these_in_ωB97M-V_eV": 2.56}, {"dissociative ionisation": "e⁻ + Ti(C5Me5)(OMe)3 → Ti(OMe)3 + C5Me5⁺ + 2 e⁻", "eV": {"ωB97M-V": 9.69, "PBE0-D3(BJ)": 9.52, "r²SCAN-D4": 9.57, "B2GP-PLYP-D3(BJ)": 10.0}, "agreement": "They agree on its sign, and span 0.48 eV (5% of ωB97M-V's).", "of_which_eV": {"zero-point": -0.19, "spin–orbit": 0.0}, "dissociation_energy_of_Ti(C5Me5)(OMe)3⁺_into_these_in_ωB97M-V_eV": 2.63}, {"dissociative attachment": "e⁻ + Ti(C5Me5)(OMe)3 → Ti(OMe)3⁻ + C5Me5", "eV": {"ωB97M-V": 2.79, "PBE0-D3(BJ)": 2.91, "r²SCAN-D4": 3.01, "B2GP-PLYP-D3(BJ)": 3.32}, "agreement": "They agree on its sign, and span 0.53 eV (19% of ωB97M-V's).", "of_which_eV": {"zero-point": -0.28, "spin–orbit": 0.0}, "dissociation_energy_of_Ti(C5Me5)(OMe)3⁻_into_these_in_ωB97M-V_eV": 3.36}, {"dissociative attachment": "e⁻ + Ti(C5Me5)(OMe)3 → Ti(OMe)3 + C5Me5⁻", "eV": {"ωB97M-V": 1.59, "PBE0-D3(BJ)": 1.62, "r²SCAN-D4": 1.81, "B2GP-PLYP-D3(BJ)": 1.97}, "agreement": "They agree on its sign, and span 0.38 eV (24% of ωB97M-V's).", "of_which_eV": {"zero-point": -0.25, "spin–orbit": 0.0}, "dissociation_energy_of_Ti(C5Me5)(OMe)3⁻_into_these_in_ωB97M-V_eV": 2.16}, {"ion pair": "e⁻ + Ti(C5Me5)(OMe)3 → Ti(OMe)3⁺ + C5Me5⁻ + e⁻", "eV": {"ωB97M-V": 8.36, "PBE0-D3(BJ)": 8.25, "r²SCAN-D4": 8.21, "B2GP-PLYP-D3(BJ)": 8.4}, "agreement": "They agree on its sign, and span 0.19 eV (2% of ωB97M-V's).", "of_which_eV": {"zero-point": -0.2, "spin–orbit": 0.0}}]}, {"parts": [{"species": "Ti(C5Me5)(OMe)2", "name": "dimethoxo(pentamethylcyclopentadienyl)titanium", "spins": {"Ti(C5Me5)(OMe)2": "doublet", "Ti(C5Me5)(OMe)2⁺": "singlet", "Ti(C5Me5)(OMe)2⁻": "singlet"}, "in_ωB97M-V_eV": {"adiabatic ionisation energy": 6.02, "adiabatic electron affinity": -0.05}}, {"species": "OCH3", "name": "methoxy radical", "spins": {"OCH3": "doublet", "OCH3⁺": "singlet", "OCH3⁻": "singlet"}, "in_ωB97M-V_eV": {"adiabatic ionisation energy, to OCH3⁺ (rearranged)": 7.17, "adiabatic electron affinity": 1.46}, "notes": ["OCH3⁺ has 1 stretched or broken C–H bond (1.89 Å) and 1 new O–H contact at a bonding distance (0.98 Å).", "In the search's def2-SVP, the lowest form with the neutral's bonds is a triplet 3.5 eV higher, which may not be a minimum."]}], "thresholds": [{"bond dissociation energy at 0 K": "Ti(C5Me5)(OMe)3 → Ti(C5Me5)(OMe)2 + OCH3", "eV": {"ωB97M-V": 3.51, "PBE0-D3(BJ)": 3.45, "r²SCAN-D4": 3.73, "B2GP-PLYP-D3(BJ)": 3.9}, "agreement": "They agree on its sign, and span 0.45 eV (13% of ωB97M-V's).", "of_which_eV": {"zero-point": -0.17, "spin–orbit": 0.0}}, {"dissociative ionisation": "e⁻ + Ti(C5Me5)(OMe)3 → Ti(C5Me5)(OMe)2⁺ + OCH3 + 2 e⁻", "eV": {"ωB97M-V": 9.53, "PBE0-D3(BJ)": 9.31, "r²SCAN-D4": 9.44, "B2GP-PLYP-D3(BJ)": 9.52}, "agreement": "They agree on its sign, and span 0.22 eV (2% of ωB97M-V's).", "of_which_eV": {"zero-point": -0.14, "spin–orbit": 0.0}, "dissociation_energy_of_Ti(C5Me5)(OMe)3⁺_into_these_in_ωB97M-V_eV": 2.46}, {"dissociative ionisation": "e⁻ + Ti(C5Me5)(OMe)3 → Ti(C5Me5)(OMe)2 + OCH3⁺ (rearranged) + 2 e⁻", "eV": {"ωB97M-V": 10.68, "PBE0-D3(BJ)": 10.82, "r²SCAN-D4": 11.17, "B2GP-PLYP-D3(BJ)": 11.07}, "agreement": "They agree on its sign, and span 0.49 eV (5% of ωB97M-V's).", "of_which_eV": {"zero-point": -0.06, "spin–orbit": 0.0}, "dissociation_energy_of_Ti(C5Me5)(OMe)3⁺_into_these_in_ωB97M-V_eV": 3.62}, {"dissociative attachment": "e⁻ + Ti(C5Me5)(OMe)3 → Ti(C5Me5)(OMe)2⁻ + OCH3", "eV": {"ωB97M-V": 3.55, "PBE0-D3(BJ)": 3.62, "r²SCAN-D4": 3.77, "B2GP-PLYP-D3(BJ)": 4.0}, "agreement": "They agree on its sign, and span 0.45 eV (13% of ωB97M-V's).", "of_which_eV": {"zero-point": -0.29, "spin–orbit": 0.0}, "dissociation_energy_of_Ti(C5Me5)(OMe)3⁻_into_these_in_ωB97M-V_eV": 4.13}, {"dissociative attachment": "e⁻ + Ti(C5Me5)(OMe)3 → Ti(C5Me5)(OMe)2 + OCH3⁻", "eV": {"ωB97M-V": 2.04, "PBE0-D3(BJ)": 2.08, "r²SCAN-D4": 2.34, "B2GP-PLYP-D3(BJ)": 2.4}, "agreement": "They agree on its sign, and span 0.36 eV (18% of ωB97M-V's).", "of_which_eV": {"zero-point": -0.2, "spin–orbit": 0.0}, "dissociation_energy_of_Ti(C5Me5)(OMe)3⁻_into_these_in_ωB97M-V_eV": 2.62}, {"ion pair": "e⁻ + Ti(C5Me5)(OMe)3 → Ti(C5Me5)(OMe)2⁺ + OCH3⁻ + e⁻", "eV": {"ωB97M-V": 8.07, "PBE0-D3(BJ)": 7.94, "r²SCAN-D4": 8.05, "B2GP-PLYP-D3(BJ)": 8.02}, "agreement": "They agree on its sign, and span 0.13 eV (2% of ωB97M-V's).", "of_which_eV": {"zero-point": -0.17, "spin–orbit": 0.0}}]}], "notes": ["In ωB97M-V the lowest dissociative ionisation here is e⁻ + Ti(C5Me5)(OMe)3 → Ti(C5Me5)(OMe)2⁺ + OCH3 + 2 e⁻, at 9.53 eV. Another is lower in r²SCAN-D4.", "In ωB97M-V the lowest dissociative attachment here is e⁻ + Ti(C5Me5)(OMe)3 → Ti(OMe)3 + C5Me5⁻, at 1.59 eV. It's the lowest in the other methods too."]}, "structures": [{"species": "Ti(C5Me5)(OMe)3", "spin": "singlet", "in_ωB97X-D3(BJ)": {"parts": [{"part": "Ti", "count": 1, "Hirshfeld_charge_e": 0.49}, {"part": "C5Me5", "count": 1, "distances_Å": {"Ti–C": [2.335, 2.353, 2.361, 2.367, 2.38]}, "Hirshfeld_charge_e": 0.07}, {"part": "OMe", "count": 1, "distances_Å": {"Ti–O": 1.822}, "Hirshfeld_charge_e": -0.2}, {"part": "OMe", "count": 1, "distances_Å": {"Ti–O": 1.796}, "Hirshfeld_charge_e": -0.17}, {"part": "OMe", "count": 1, "distances_Å": {"Ti–O": 1.846}, "Hirshfeld_charge_e": -0.19}], "angles_degrees": {"C5Me5–Ti–O": [110, 118, 119], "O–Ti–O": [100, 103, 105]}, "zero_point_energy_eV": 9.556, "atoms_Å": "Ti 0.000 0.000 0.000; C 1.995 2.386 1.428; C 1.745 1.610 0.171; C 0.863 2.017 -0.873; C 0.041 3.273 -0.839; C 0.920 1.038 -1.901; C 0.209 1.045 -3.223; C 1.810 0.008 -1.476; C 2.137 -1.213 -2.288; C 2.330 0.371 -0.198; C 3.324 -0.398 0.624; H 2.509 3.335 1.203; H 2.623 1.820 2.131; H 1.045 2.614 1.934; H -0.508 3.353 0.112; H -0.693 3.303 -1.657; H 0.683 4.165 -0.931; H -0.440 0.163 -3.336; H 0.938 1.037 -4.050; H -0.416 1.941 -3.341; H 1.226 -1.698 -2.672; H 2.762 -0.949 -3.157; H 2.689 -1.957 -1.698; H 4.306 0.104 0.619; H 3.470 -1.415 0.236; H 3.002 -0.484 1.673; C -2.580 0.866 -1.173; O -1.585 -0.078 -0.895; H -2.380 1.398 -2.120; H -2.657 1.620 -0.367; H -3.559 0.363 -1.270; C 0.967 -2.853 0.840; O 0.254 -1.704 0.508; H 0.269 -3.683 1.050; H 1.590 -2.692 1.738; H 1.629 -3.168 0.014; C -1.559 0.282 2.327; O -0.551 0.867 1.533; H -2.478 0.089 1.742; H -1.814 0.961 3.159; H -1.225 -0.682 2.752"}}, {"species": "Ti(C5Me5)(OMe)3⁺", "spin": "doublet", "⟨S²⟩_in_ωB97M-V": 0.76, "starts_relaxed": {"by the learned potential": 36, "by DFT": 4}, "in_ωB97X-D3(BJ)": {"parts": [{"part": "Ti", "count": 1, "Hirshfeld_charge_e": 0.57, "Hirshfeld_spin": 0.03}, {"part": "C5Me5", "count": 1, "distances_Å": {"Ti–C": [2.447, 2.486, 2.505, 2.543, 2.551]}, "Hirshfeld_charge_e": 0.66, "Hirshfeld_spin": 0.86}, {"part": "OMe", "count": 2, "distances_Å": {"Ti–O": 1.767}, "Hirshfeld_charge_e": -0.07, "Hirshfeld_spin": 0.06}, {"part": "OMe", "count": 1, "distances_Å": {"Ti–O": 1.764}, "Hirshfeld_charge_e": -0.08, "Hirshfeld_spin": 0.0}], "angles_degrees": {"C5Me5–Ti–O": [109, 118], "O–Ti–O": [104, 106, 110]}, "zero_point_energy_eV": 9.478, "atoms_Å": "Ti 0.000 0.000 0.000; C 2.952 1.442 1.006; C 2.249 0.938 -0.219; C 1.468 1.663 -1.124; C 1.108 3.109 -1.084; C 1.033 0.739 -2.212; C 0.226 1.184 -3.384; C 1.551 -0.518 -1.947; C 1.403 -1.777 -2.744; C 2.359 -0.408 -0.738; C 3.192 -1.495 -0.166; H 4.036 1.523 0.822; H 2.799 0.765 1.859; H 2.585 2.434 1.297; H 1.451 3.590 -0.160; H 0.019 3.245 -1.174; H 1.572 3.634 -1.936; H -0.204 0.333 -3.928; H 0.866 1.745 -4.086; H -0.588 1.854 -3.072; H 0.700 -1.644 -3.576; H 2.373 -2.083 -3.168; H 1.033 -2.597 -2.111; H 4.192 -1.473 -0.637; H 0.477 -3.461 1.138; H 3.338 -1.371 0.916; C -2.722 0.348 -1.290; O -1.460 0.670 -0.737; H -2.755 0.670 -2.343; H -3.512 0.874 -0.731; H -2.899 -0.738 -1.238; C -0.339 -2.721 1.167; O -0.140 -1.760 0.144; H -0.354 -2.233 2.155; H 2.756 -2.483 -0.370; H -1.295 -3.241 0.999; C -0.545 1.539 2.545; O 0.008 0.580 1.666; H -1.426 2.017 2.086; H 0.207 2.310 2.777; H -0.847 1.045 3.481"}}, {"species": "Ti(C5Me5)(OMe)3⁻", "spin": "doublet", "⟨S²⟩_in_ωB97M-V": 0.75, "starts_relaxed": {"by the learned potential": 36, "by DFT": 3}, "in_ωB97X-D3(BJ)": {"parts": [{"part": "Ti", "count": 1, "Hirshfeld_charge_e": 0.42, "Hirshfeld_spin": 0.84}, {"part": "C5Me5", "count": 1, "distances_Å": {"Ti–C": [2.359, 2.376, 2.404, 2.451, 2.483]}, "Hirshfeld_charge_e": -0.37, "Hirshfeld_spin": 0.07}, {"part": "OMe", "count": 2, "distances_Å": {"Ti–O": 1.929}, "Hirshfeld_charge_e": -0.36, "Hirshfeld_spin": 0.03}, {"part": "OMe", "count": 1, "distances_Å": {"Ti–O": 1.946}, "Hirshfeld_charge_e": -0.35, "Hirshfeld_spin": 0.04}], "angles_degrees": {"C5Me5–Ti–O": [114, 116, 123], "O–Ti–O": [98, 100, 102]}, "zero_point_energy_eV": 9.423, "atoms_Å": "Ti 0.000 0.000 0.000; C -1.240 0.805 -3.164; C -0.995 -0.361 -2.246; C 0.207 -1.102 -2.179; C 1.439 -0.886 -3.013; C 0.074 -2.081 -1.145; C 1.156 -3.044 -0.743; C -1.220 -1.936 -0.572; C -1.824 -2.725 0.558; C -1.873 -0.857 -1.239; C -3.261 -0.377 -0.908; H -0.925 0.572 -4.196; H -0.681 1.690 -2.818; H -2.306 1.073 -3.198; H 2.346 -1.077 -2.418; H 1.499 0.151 -3.376; H 1.467 -1.554 -3.895; H 2.062 -2.496 -0.436; H 0.843 -3.668 0.108; H 1.425 -3.722 -1.573; H -2.013 -2.077 1.430; H -1.152 -3.531 0.887; H -2.779 -3.190 0.255; H -3.498 0.563 -1.427; H -3.370 -0.190 0.173; H -4.028 -1.121 -1.194; C 2.791 0.976 -0.146; O 1.915 -0.033 0.236; H 3.426 0.671 -1.009; H 2.261 1.905 -0.439; H 3.489 1.239 0.680; C -0.188 0.867 2.797; O -0.634 -0.010 1.816; H -0.288 1.931 2.493; H -0.762 0.739 3.741; H 0.884 0.705 3.039; C -1.423 2.573 -0.087; O -0.252 1.891 -0.381; H -2.104 2.643 -0.965; H -1.215 3.619 0.232; H -2.009 2.096 0.730"}}], "notes_on_the_results": {"doubts": ["The methods disagree on the spin of Ti(C5Me5)(OMe)2⁻: the triplet is lower in PBE0-D3(BJ), by up to 0.03 eV. The relaxed Ti(C5Me5)(OMe)2⁻ is taken as the singlet in every method."]}, "run_times": ["ωB97X-D3(BJ) relaxations of a neutral species, with its vibrations, and its single points in four functionals and with spin–orbit coupling, and its ions at that structure, its Hartree–Fock orbitals and its dipole in small fields, in PySCF (41 atoms): 3,502 s on 32 vCPUs (AMD EPYC).", "search over the ions' shapes, conformers and spins, with the learned potential OrbMol-v2, 5 runs (5 to 41 atoms): 34 to 1,033 s each on 4 vCPUs (AMD EPYC).", "ωB97X-D3(BJ) relaxations of a cation, with its vibrations, and its single points in four functionals and with spin–orbit coupling, in PySCF (41 atoms): 5,625 s on 32 vCPUs (AMD EPYC).", "ωB97X-D3(BJ) relaxations of an anion, with its vibrations, and its single points in four functionals and with spin–orbit coupling, in PySCF (41 atoms): 13,585 s on 32 vCPUs (AMD EPYC).", "ωB97X-D3(BJ) relaxations of a neutral species, with its vibrations, and its single points in four functionals and with spin–orbit coupling, and its ions at that structure, its Hartree–Fock orbitals and its dipole in small fields, in PySCF, 2 runs (16 to 25 atoms): 1,446 to 2,127 s each on 8 vCPUs (AMD EPYC).", "ωB97X-D3(BJ) relaxations of a cation, with its vibrations, and its single points in four functionals and with spin–orbit coupling, in PySCF, 2 runs (16 to 25 atoms): 727 to 1,708 s each on 8 vCPUs (AMD EPYC, Intel Xeon).", "ωB97X-D3(BJ) relaxations of an anion, with its vibrations, and its single points in four functionals and with spin–orbit coupling, in PySCF, 2 runs (16 to 25 atoms): 1,359 to 1,566 s each on 8 vCPUs (AMD EPYC).", "ωB97X-D3(BJ) relaxations of a neutral species, with its vibrations, and its single points in four functionals and with spin–orbit coupling, and its ions at that structure, its Hartree–Fock orbitals and its dipole in small fields, in PySCF (36 atoms): 7,787 s on 16 vCPUs (AMD EPYC).", "ωB97X-D3(BJ) relaxations of a cation, with its vibrations, and its single points in four functionals and with spin–orbit coupling, in PySCF (36 atoms): 4,748 s on 16 vCPUs (AMD EPYC).", "ωB97X-D3(BJ) relaxations of an anion, with its vibrations, and its single points in four functionals and with spin–orbit coupling, in PySCF (36 atoms): 8,367 s on 16 vCPUs (AMD EPYC).", "ωB97X-D3(BJ) relaxations of a neutral species, with its vibrations, and its single points in four functionals and with spin–orbit coupling, and its ions at that structure, its Hartree–Fock orbitals and its dipole in small fields, in PySCF (5 atoms): 64 s on 4 vCPUs (AMD EPYC).", "ωB97X-D3(BJ) relaxations of a cation, with its vibrations, and its single points in four functionals and with spin–orbit coupling, in PySCF (5 atoms): 71 s on 4 vCPUs (AMD EPYC).", "ωB97X-D3(BJ) relaxations of an anion, with its vibrations, and its single points in four functionals and with spin–orbit coupling, in PySCF (5 atoms): 70 s on 4 vCPUs (AMD EPYC)."]}